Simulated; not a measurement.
{"formula": "Sb2Se", "space_group": "P1", "property": "effective masses", "method": {"name": "r²SCAN+rVV10 without spin–orbit coupling or phonons, as the bare bands' conductivity masses, averaged over each edge's carriers at 300 K", "program": "The DFT code and BoltzTraP2 26.3.1", "known_error": "In our tests against HSE06 with spin–orbit coupling, r²SCAN's mean masses were 8% off for the electrons of 12 semiconductors and 13% off for the holes of nine, which were mostly too light."}, "notes": ["A carrier's mass is the harmonic mean over directions.", "The distance to the next band is the least at one k-point, among the states within 0.1 eV of the edge.", "Spin–orbit coupling on its heavy atoms can change the masses markedly.", "Coordinates of k are in the reciprocal axes of the conventional cell.", "The remaining notes are on the crystal's structure and ground state.", "Without spin–orbit coupling, a narrow gap in r²SCAN+rVV10 of a compound of Sb, Te, Hg or Tl can be too wide as well as too narrow."], "caution": "The crystal's structure or ground state is in some doubt; see the notes after the results.", "structure": {"cell": {"a": 4.593, "b": 6.267, "c": 7.783, "alpha": 66.85, "beta": 88.97, "gamma": 68.53}, "sites": [["Sb", "1a", 0, 0, 0], ["Sb", "1a", 0.0513, 0.8876, 0.5707], ["Sb", "1a", 0.3702, 0.0735, 0.2515], ["Sb", "1a", 0.8495, 0.5962, 0.278], ["Se", "1a", 0.2242, 0.4416, 0.5849], ["Se", "1a", 0.4572, 0.7296, 0.8675]], "relaxed_in": "r²SCAN+rVV10", "starting_structure": "a calculated one from the Alexandria database"}, "values": {"electron_mass_mₑ": 0.27, "electron_masses_by_direction_mₑ": {"at 15° from [1−10]": 0.15, "at 24° from [101]": 0.3, "at 4° from [11−1]": 1.3}, "electron_mass_within_layers_mₑ": 0.31, "electron_density_of_states_mass_mₑ": 0.42, "effective_density_of_conduction_states_at_300_K_per_cm3": 6.8e+18, "conduction_bottom_at": "zone-boundary point k = (0.5, 0, 0)", "distance_to_the_next_conduction_band_eV": 0.57, "hole_mass_mₑ": 0.28, "hole_masses_by_direction_mₑ": {"at 8° from [1−10]": 0.11, "at 7° from the normal to the ab plane": 0.78, "at 17° from a": 1.3}, "hole_mass_within_layers_mₑ": 0.44, "hole_density_of_states_mass_mₑ": 1.2, "effective_density_of_valence_states_at_300_K_per_cm3": 3.2e+19, "valence_top_at": "near k = (−0.17, 0.33, 0.72)", "distance_to_the_next_valence_band_eV": 0.34}, "ground_state": {"method": "r²SCAN+rVV10", "program": "dft", "energy_above_hull_meV_per_atom": 98, "magnetic_order": "none"}, "notes_on_the_results": {"notes": ["The remaining notes are on the crystal's structure and ground state.", "Another structure of this formula, one built by analogy with a form of Sb₂Te, in space group P-3m1, lies 76 meV per atom below the crystal."]}, "run_times": {"this_property": ["r²SCAN+rVV10 single point with band energies, 5 runs (6 atoms, 120 k-points): from 16 s (bands at 282 k-points) to 45 s (bands at 320 k-points) on 16 vCPUs (Intel Xeon), summing to 1.9 min.", "r²SCAN+rVV10 single point with band energies (6 atoms, 120 k-points, bands at 1 k-point): 23 s on 4 vCPUs (Intel Xeon).", "BoltzTraP2, band interpolation and Boltzmann transport (6 atoms, 3 bands, 657 irreducible k-points): 9 s on 4 vCPUs (Intel Xeon).", "Together these used 33 vCPU-minutes."]}}